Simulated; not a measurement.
{"formula": "ZnInGaO4", "space_group": "R3m", "property": "a dopant's or impurity's charge states, levels and formation energy", "of": {"defect": "N on O's site", "site": ["O", "3a", 0, 0, 0.0977]}, "series": ["Guests on O's site in ZnInGaO4 (R3m)", "N on O's site in different crystals"], "results": {"r²SCAN": {"method": {"name": "r²SCAN supercell at one k-point, searched from several starting structures in PBEsol, corrected for its size, and set against HSE06's band edges", "program": "VASP 6.6.1 for the supercells and the alignment of the band edges, and our DFT code for the host's permittivities, gap in HSE06 and competing phases, with our own scripts for the search, the relaxations and the size correction", "known_error": "As it's run here, 23 levels of single acceptors were 0.20 eV from measured ones on average, or 48% of their mean depth, and mostly too deep. It gave no value for 1 more, which may be the harder ones. The tests of the method as it's run here weren't blind: the calculation, and our rules for which values count, were refined after results on those cases had been seen, though nothing was fitted to them. With earlier builds and no larger supercell, a blind test missed our pass mark on 15 acceptors, whose depths were 0.20 eV from measured ones on average (75% of the mean depth), and mostly too large. Formation energies were checked only for 8 interstitial 3d metals in Si, and were 0.43 eV (16%) from measured ones on average, and mostly too low.", "formation_energies": "They are VASP's, all raised by 0.04 eV, which is our DFT code's difference from it on single points at a charge of 0, each with its own elements. That is because VASP's PAW files here are lighter."}, "values": {"host_band_gap_in_HSE06_eV": 3.03, "stable_charges": [1, 0, -1], "transition_levels": [{"charges": "+1/0", "above_valence_band_eV": 0.51, "below_conduction_band_eV": 2.52}, {"charges": "0/-1", "above_valence_band_eV": 2.38, "below_conduction_band_eV": 0.65}], "formation_energy_with_fermi_level_at_valence_band_top_eV": {"+1": 1.66, "0": 2.16, "-1": 4.54}, "formation_energy_with_fermi_level_in_mid_gap_eV": 2.16, "growth_for_these_energies": {"favours_the_defect": "most", "chemical_potentials_from_elements_at_0_K_eV": {"N": -1.03, "O": -3.07}, "in_equilibrium_with": ["the phases into which the crystal would decompose, in its place", "N₂ gas at 1000 K and 1 bar", "solid InO from Alexandria", "solid In₂O₃ from the Materials Project"]}, "unpaired_electrons": {"+1": 0, "0": 1, "-1": 0}, "capture_of_a_carrier": {"charge_before": -1, "captures": "hole", "zero_phonon_line_eV": 2.38, "relaxation_energy_eV": 0.81, "mean_phonon_energy_meV": 52, "huang_rhys_factor": 15.7, "classical_barrier_to_nonradiative_capture_eV": 0.76, "emission_peak_if_radiative_eV": 1.57, "emission_width_at_300_K_eV": 0.55}}, "bader_charges": {"method": "Bader's partition of r²SCAN's density in our DFT code, on VASP's structures and spins, in units of e. They are usually much smaller than formal charges.", "by_the_cell's_charge": {"+1": {"guest": -1.24, "atom_that_it_replaces": -1.35, "nearest_neighbours": [{"element": "Zn", "count": 1, "mean_charge": 1.4, "in_the_perfect_crystal": 1.32}, {"element": "Ga", "count": 3, "mean_charge": 1.94, "in_the_perfect_crystal": 1.99}]}, "0": {"guest": -1.26, "atom_that_it_replaces": -1.35, "nearest_neighbours": [{"element": "Ga", "count": 3, "mean_charge": 1.94, "in_the_perfect_crystal": 1.99}]}, "−1": {"guest": -1.68, "atom_that_it_replaces": -1.35, "nearest_neighbours": [{"element": "Zn", "count": 1, "mean_charge": 1.3, "in_the_perfect_crystal": 1.32}, {"element": "Ga", "count": 3, "mean_charge": 1.91, "in_the_perfect_crystal": 1.99}]}}}, "second_code": {"method": "Our DFT code repeated the stable states in r²SCAN as single points on VASP's structures and spins, with its own PAW files and its own energies of the elements. It then searched each for a lower electronic state, with the spin free and the atoms held. The structures, the band edges, any change in a larger supercell and any hydrogen-like estimate are taken from the first calculation, so those aren't checked.", "levels_above_valence_band": {"(+1/0)": {"VASP_eV": 0.51, "dft_eV": 0.53, "difference_as_percent_of_the_gap": 0.7}, "(0/−1)": {"VASP_eV": 2.38, "dft_eV": 2.39, "difference_as_percent_of_the_gap": 0.2}}, "formation_energy_from_the_elements_in_mid_gap": {"VASP_eV": 4.17, "dft_eV": 4.21, "difference_as_percent": 1.0}, "search_by_charge": {"+1": "It found no state more than 0.05 eV lower.", "0": "It found no state more than 0.05 eV lower.", "−1": "It found no state more than 0.05 eV lower."}}, "g0w0": {"method": "Our DFT code ran G₀W₀ from r²SCAN, without spin–orbit coupling, on the host's own cell, with a k-mesh of 9×9×3, and on the defect's closed shells, with the supercell's 63 sites and one k-point. A closed shell's quasiparticle gives the level with the atoms held, and our own code corrects that for the cell's size, taking its charge as a point. VASP's energy of the relaxation that follows is added where an electron leaves, and subtracted where one arrives. A level that takes several electrons at once is the mean of its steps. These levels weren't converged in the cell's size or checked against measurements, and a d or f level can depend strongly on the functional from which G₀W₀ starts.", "host's_gap_eV": 3.63, "levels": {"(+1/0)": {"r²SCAN's_level_as_percent_of_HSE06's_gap": 17, "doubt": "Our DFT code warned of this quasiparticle, or it mixes several of r²SCAN's orbitals.", "G₀W₀'s_level_above_its_valence_band_eV": 0.65, "as_percent_of_its_gap": 18, "steps": [{"from_charge": 1, "to_charge": 0, "G₀W₀'s_level_with_the_atoms_held_eV": 1.21, "r²SCAN's_relaxation_energy_eV": 0.56}]}, "(0/−1)": {"r²SCAN's_level_as_percent_of_HSE06's_gap": 79, "G₀W₀'s_level_above_its_valence_band_eV": 2.61, "as_percent_of_its_gap": 72, "steps": [{"from_charge": -1, "to_charge": 0, "G₀W₀'s_level_with_the_atoms_held_eV": 1.8, "r²SCAN's_relaxation_energy_eV": 0.81}]}}}}, "HSE06": {"method": {"name": "HSE06 supercell at one k-point, with the atoms relaxed from where r²SCAN left them after a search in PBEsol, and also from where the other hybrid did, and corrected for its size", "program": "Our DFT code, after the semilocal runs in VASP 6.6.1, with our own scripts for the search, the relaxations and the size correction", "known_error": "As it's run here, 22 levels of single acceptors were 0.12 eV from measured ones on average, or 29% of their mean depth. It gave no value for 2 more, which may be the harder ones. The tests of the method as it's run here weren't blind: the calculation, and our rules for which values count, were refined after results on those cases had been seen, though nothing was fitted to them."}, "values": {"host_band_gap_eV": 3.06, "stable_charges": [1, 0, -1], "transition_levels": [{"charges": "+1/0", "above_valence_band_eV": 0.09, "below_conduction_band_eV": 2.96}, {"charges": "0/-1", "above_valence_band_eV": 2.32, "below_conduction_band_eV": 0.74}], "capture_of_a_carrier": {"charge_before": -1, "captures": "hole", "zero_phonon_line_eV": 2.32, "relaxation_energy_eV": 0.96, "mean_phonon_energy_meV": 53, "huang_rhys_factor": 17.9, "classical_barrier_to_nonradiative_capture_eV": 0.49, "emission_peak_if_radiative_eV": 1.36, "emission_width_at_300_K_eV": 0.6}}}, "DD-RSH-CAM": {"method": {"name": "DD-RSH-CAM supercell at one k-point, with the atoms relaxed from where r²SCAN left them after a search in PBEsol, and also from where the other hybrid did, and corrected for its size", "program": "Our DFT code, after the semilocal runs in VASP 6.6.1, with our own scripts for the search, the relaxations and the size correction", "known_error": "As it's run here, 20 levels of single acceptors were 0.53 eV from measured ones on average, or 122% of their mean depth, and mostly too deep. We count that as a miss. It gave no value for 4 more, which may be the harder ones. The tests of the method as it's run here weren't blind: the calculation, and our rules for which values count, were refined after results on those cases had been seen, though nothing was fitted to them."}, "values": {"host_band_gap_eV": 4.49, "stable_charges": [1, 0, -1], "transition_levels": [{"charges": "+1/0", "above_valence_band_eV": 1.07, "below_conduction_band_eV": 3.41}, {"charges": "0/-1", "above_valence_band_eV": 3.6, "below_conduction_band_eV": 0.88}]}}}, "formation_energy_from_the_elements_in_mid_gap": {"about": "The guest comes from its element at 0 K, and any atom that it replaces returns to its own, so no compound limits their chemical potentials. The Fermi level is in the middle of HSE06's gap, and each method has its own lowest charge there. The elements have r²SCAN's structures and magnetic orders in each method, but for weak moments and moves worth under 0.05 eV, and any change that r²SCAN found in a larger supercell is added in each. Unless it's noted otherwise, the r²SCAN and rev-vdW-DF2 values are VASP's, shifted by our DFT code's difference from it on single points in r²SCAN. The HSE06 value comes from the same code and supercells as its levels, with no dispersion forces. The rev-vdW-DF2 value comes from single points in VASP on r²SCAN's structures and spins, at each charge within 0.5 eV of the lowest in r²SCAN. HSE06's and rev-vdW-DF2's formation energies haven't been checked against measurements.", "r²SCAN": {"program": "VASP, shifted towards our DFT code", "charge": 0, "energy_eV": 4.21}, "HSE06": {"program": "our DFT code", "charge": 0, "energy_eV": 4.32, "by_charge_with_fermi_level_at_valence_band_top_eV": {"+1": 4.23, "0": 4.32, "−1": 6.64}}, "rev-vdW-DF2": {"program": "VASP, shifted towards our DFT code", "charge": 0, "energy_eV": 4.25}, "agreement": {"on_the_sign": "they agree", "spread_eV": 0.11, "spread_as_percent_of_the_mean_size": 3}}, "explaining_quantities": {"about": "These are for the first supercell, and the charges that came out stable, except those whose energy is only an estimate. Each functional relaxes from the last one's structure, and stops once it's predicted to gain under 8 meV more (16 in r²SCAN, after its first step), so distances may be a few hundredths of an Å off its own minimum, or still the last one's. One k-point can split bonds that should be equal, by as much as 6% for a soft centre in a narrow gap, and so a splitting of that size doesn't show a real distortion. A guest's move off its site may be false too. Orbitals are Kohn–Sham ones at the supercell's one k-point, which misses the band edges, and count from that functional's own valence-band top with no correction for the cell's charge, so they aren't transition levels. The nearest atoms needn't all be bonded.", "host_band_edges_on_r²SCAN's_structure_with_the_mean_potentials_aligned": {"r²SCAN": {"valence_band_top_eV": 0.0, "conduction_band_bottom_eV": 1.76}, "HSE06": {"valence_band_top_eV": -0.96, "conduction_band_bottom_eV": 2.07}}, "host_static_permittivity_in_r²SCAN_principal_values": [9.4, 9.4, 13.0], "r²SCAN": {"moments_and_shares": "within VASP's atomic spheres", "nearest_atoms_of_the_replaced_atom_Å": {"Ga": [1.91, 1.91, 1.91]}, "by_charge": {"+1": {"nearest_atoms_Å": {"Ga": [1.95, 1.96, 1.96], "Zn": [2.13]}, "guest_off_its_site_Å": 0.24, "largest_move_of_a_host_atom_Å": 0.15, "the_cell's_moment_μB": 0, "highest_filled_orbital": {"eV": -0.21, "percent_on_the_guest": 0}, "lowest_empty_orbital": {"eV": 0.03, "percent_on_the_guest": 30}}, "0": {"nearest_atoms_Å": {"Ga": [1.93, 1.93, 1.93]}, "guest_off_its_site_Å": 0.04, "largest_move_of_a_host_atom_Å": 0.04, "the_cell's_moment_μB": 1, "moment_on_the_guest_μB": 0.56, "highest_filled_orbital": {"eV": -0.12, "percent_on_the_guest": 2}, "lowest_empty_orbital": {"eV": 1.74, "percent_on_the_guest": 57}}, "-1": {"nearest_atoms_Å": {"Ga": [1.87, 1.87, 1.88], "Zn": [2.27]}, "guest_off_its_site_Å": 0.09, "largest_move_of_a_host_atom_Å": 0.16, "the_cell's_moment_μB": 0, "highest_filled_orbital": {"eV": 1.04, "percent_on_the_guest": 44}, "lowest_empty_orbital": {"eV": 2.87, "percent_on_the_guest": 2}}}}, "HSE06": {"moments_and_shares": "Hirshfeld's and Voronoi's, in our DFT code", "nearest_atoms_of_the_replaced_atom_Å": {"Ga": [1.91, 1.91, 1.91]}, "by_charge": {"+1": {"nearest_atoms_Å": {"Ga": [1.97, 1.97, 2.0]}, "guest_off_its_site_Å": 0.03, "largest_move_of_a_host_atom_Å": 0.1, "the_cell's_moment_μB": 2, "moment_on_the_guest_μB": 1.06, "highest_filled_orbital": {"eV": -0.18, "percent_on_the_guest": 8}, "lowest_empty_orbital": {"eV": 0.71, "percent_on_the_guest": 30}}, "0": {"nearest_atoms_Å": {"Ga": [1.93, 1.93, 1.93]}, "guest_off_its_site_Å": 0.02, "largest_move_of_a_host_atom_Å": 0.05, "the_cell's_moment_μB": 1, "moment_on_the_guest_μB": 0.73, "highest_filled_orbital": {"eV": -0.04, "percent_on_the_guest": 13}, "lowest_empty_orbital": {"eV": 3.16, "percent_on_the_guest": 65}}, "-1": {"nearest_atoms_Å": {"Ga": [1.87, 1.87, 1.87], "Zn": [2.28]}, "guest_off_its_site_Å": 0.09, "largest_move_of_a_host_atom_Å": 0.15, "the_cell's_moment_μB": 0, "highest_filled_orbital": {"eV": 1.32, "percent_on_the_guest": 55}, "lowest_empty_orbital": {"eV": 4.18, "percent_on_the_guest": 2}}}}, "DD-RSH-CAM": {"moments_and_shares": "Hirshfeld's and Voronoi's, in our DFT code", "nearest_atoms_of_the_replaced_atom_Å": {"Ga": [1.91, 1.91, 1.91]}, "by_charge": {"+1": {"nearest_atoms_Å": {"Ga": [2.01, 2.01, 2.08]}, "guest_off_its_site_Å": 0.02, "largest_move_of_a_host_atom_Å": 0.17, "the_cell's_moment_μB": 2, "moment_on_the_guest_μB": 1.32, "highest_filled_orbital": {"eV": -0.01, "percent_on_the_guest": 18}, "lowest_empty_orbital": {"eV": 2.65, "percent_on_the_guest": 46}}, "0": {"nearest_atoms_Å": {"Ga": [1.94, 1.94, 1.94]}, "guest_off_its_site_Å": 0.02, "largest_move_of_a_host_atom_Å": 0.04, "the_cell's_moment_μB": 1, "moment_on_the_guest_μB": 0.78, "highest_filled_orbital": {"eV": 0.18, "percent_on_the_guest": 22}, "lowest_empty_orbital": {"eV": 5.18, "percent_on_the_guest": 64}}, "-1": {"nearest_atoms_Å": {"Ga": [1.88, 1.88, 1.88], "Zn": [2.29]}, "guest_off_its_site_Å": 0.09, "largest_move_of_a_host_atom_Å": 0.15, "the_cell's_moment_μB": 0, "highest_filled_orbital": {"eV": 1.76, "percent_on_the_guest": 60}, "lowest_empty_orbital": {"eV": 5.66, "percent_on_the_guest": 2}}}}}, "structure": {"host": {"relaxed_in": "r²SCAN", "relaxed_by": "our DFT code", "cell": {"a": 3.311, "c": 25.765}, "sites": [["Zn", "3a", 0, 0, 0], ["In", "3a", 0, 0, 0.2157], ["Ga", "3a", 0, 0, 0.4317], ["O", "3a", 0, 0, 0.0977], ["O", "3a", 0, 0, 0.3553], ["O", "3a", 0, 0, 0.5074], ["O", "3a", 0, 0, 0.9235]], "starting_structure": "a calculated one from the Materials Project"}, "defect_in_r²SCAN": {"supercell_vectors_Å": [[-4.966, -8.601, 0.0], [4.966, -8.601, 0.0], [-1.655, -4.779, 8.588]], "the_16_nearest_atoms_from_the_guest_by_charge_Å": {"+1": [["Ga", -1.67, -0.98, 0.26], ["Ga", 0.01, 1.94, 0.26], ["Ga", 1.69, -0.97, 0.24], ["Zn", 0.01, 0.0, -2.13], ["O", -1.68, -0.97, -1.77], ["O", 0.0, 1.94, -1.77], ["O", 1.7, -0.98, -1.77], ["O", 1.61, -0.93, 2.19], ["O", 0.02, 1.87, 2.2], ["O", -1.61, -0.95, 2.2], ["O", -3.3, -0.01, 0.21], ["O", -1.65, 2.87, 0.21], ["O", -1.66, -2.87, 0.22], ["O", 1.66, 2.87, 0.22], ["O", 1.66, -2.88, 0.24], ["O", 3.32, 0.0, 0.24]], "0": [["Ga", 1.67, -0.96, 0.04], ["Ga", 0.0, 1.93, 0.05], ["Ga", -1.67, -0.97, 0.06], ["Zn", 0.0, 0.0, -2.47], ["O", -1.66, -0.96, -1.95], ["O", 0.0, 1.92, -1.95], ["O", 1.67, -0.97, -1.95], ["O", 1.64, -0.95, 2.01], ["O", 0.0, 1.9, 2.01], ["O", -1.65, -0.95, 2.02], ["In", 0.0, 0.0, 3.12], ["O", 1.66, -2.87, 0.04], ["O", 3.32, 0.0, 0.04], ["O", -1.65, 2.88, 0.04], ["O", -3.32, -0.01, 0.04], ["O", -1.67, -2.87, 0.03]], "-1": [["Ga", 1.62, -0.94, 0.09], ["Ga", 0.01, 1.87, 0.09], ["Ga", -1.62, -0.94, 0.09], ["Zn", 0.0, 0.0, -2.27], ["O", 0.0, 1.99, -1.92], ["O", 1.73, -1.0, -1.92], ["O", -1.73, -1.0, -1.92], ["O", 1.7, -0.98, 2.07], ["O", 0.01, 1.96, 2.09], ["O", -1.69, -0.99, 2.09], ["In", 0.0, 0.0, 3.03], ["O", -1.65, 2.87, 0.1], ["O", -3.31, 0.0, 0.09], ["O", 1.66, 2.87, 0.09], ["O", -1.66, -2.88, 0.09], ["O", 3.32, 0.0, 0.09]]}}}, "notes": {"on all the methods": ["Charges from +1 to −1 were calculated, in a supercell of 63 atoms whose images lie 9.9 Å apart. There, at one mean-value k-point, away from Γ, VASP relaxed 101 defect structures with PBEsol, and then, with r²SCAN, the best at each charge that the defect held. A relaxation stops, often at its first step in the second functional, once it is predicted to gain under 4 meV more in the first or 8 meV in the second (16 after its first step), and that gain is counted. One that runs out of steps may have up to 50 meV left. The size correction (after Kumagai and Oba) uses a static permittivity of 9.4 to 13.0 by axis. Of the structures in PBEsol, 12 began from random distortions on the reported site, at charges of +1, 0 and −1. Where PBEsol left other forms near the best there, the lowest few were relaxed in r²SCAN too. Last, two in PBEsol began from the best structure of a nearby charge. That stage found no clearly lower state that is counted. Each of three sites of O had its own search through the charges. The numbers here are for the site O1, on which the defect costs least in r²SCAN, to within 0.05 eV, at a charge of 0. Of the four sites that O has, only three were calculated.", "With r²SCAN, VASP also ran the states that are stable or nearly so in a larger supercell, of 175 atoms whose images lie 12.8 Å apart, but at a charge of +1, a filled level lies too near an empty one there to be sure that it holds its electrons. So they all keep the first cell's energies, of which that state's is less sure than usual.", "The levels on the other sites are only for information, and are from r²SCAN's energies, counted from HSE06's valence-band top. On O2 it costs 0.72 eV more in mid-gap, and has (+5/+3) at 0.63 eV; (+3/+1) at 0.86 eV; (+1/0) at 1.07 eV; (0/−1) at 1.99 eV.", "Only the nearest neighbours are listed, so longer bonds may be left out.", "An element's sites are numbered in the order in which the structure lists them.", "Every value leaves out spin–orbit coupling, which in r²SCAN narrows the host's gap by 0.02 eV (1%).", "The host was relaxed with its symmetry kept. On a coarser k-mesh that both codes took, VASP's gap with the supercell's PAW files differs from our DFT code's in HSE06 by −0.051 eV (−1.7%), and in DD-RSH-CAM by −0.065 eV (−1.5%). The conduction-band bottom is set by our DFT code's gap, so depths below it from VASP's cells would change by as much against VASP's own.", "DD-RSH-CAM's share of exact exchange comes from the electronic permittivity in r²SCAN, and wasn't made self-consistent. Fitted to the screening in the random-phase approximation on r²SCAN's bands, its inverse range is 1.45 Å⁻¹.", "The search can still miss a lower structure. In 91 settled defects of a random sample, twelve further random starting structures at each charge that they held lowered the least energy at some Fermi level by over 0.1 eV in 11, in r²SCAN's first supercell. The median of those falls was 0.4 eV (17% of the gap), and the largest 1.9 eV. Counting unstable charges too, 27 of 424 states fell by over 0.1 eV. This record's values include no such further random structures.", "To scale any error here, 0.1 eV is 3.3% of this crystal's gap in HSE06. The tests and other runs of ours that the methods' notes cite mostly used earlier builds of the programs."], "on r²SCAN": ["Aligned by the mean electrostatic potential, HSE06's valence-band top lies 0.96 eV below r²SCAN's, and its conduction-band bottom 0.32 eV above r²SCAN's, whose gap is 1.76 eV with the supercell's settings. Unless it is said below, a deep level stays put while those edges move, so its depth changes by that edge's shift.", "At a charge of −1, it has 3 Ga at 1.87 Å and 1 Zn at 2.27 Å, where O had 3 Ga at 1.91 Å. At a charge of 0, with one unpaired electron and 66% of the atoms' spin on one N, it has 3 Ga at 1.93 Å, where O had 3 Ga at 1.91 Å. At a charge of +1, it has 3 Ga at 1.96 Å and 1 Zn at 2.13 Å, where O had 3 Ga at 1.91 Å.", "These energies put the crystal 22 meV per atom above its competing phases of other formulas, which is within the functional's error, so it is taken as level with them, which narrows the chemical potentials' range or fixes them.", "At a charge of −1 the defect can capture a hole from the valence-band top, which frees 2.38 eV. The atoms then move, by 2.5 amu^½ Å in mass-weighted distance, and give 0.81 eV to phonons, so the emission peaks at 1.57 eV. Of that relaxation, 0.31 eV is the correction for the cell's size, mostly for the ions' polarisation beyond it. The motion and its forces are only those within the cell. By the forces that set off that motion, the phonons' mean energy is 52 meV, and so the Huang–Rhys factor is 16. That makes the band 0.48 eV wide at half its height in the cold, and 0.55 eV at 300 K. The two states' parabolas cross 0.76 eV up, which is the classical barrier to capture without light. Any error in HSE06's gap passes into these energies. Stiff modes rule the phonons' mean energy, so the Huang–Rhys factor is a lower bound. The hole is taken from its band's edge, though by this method it first traps itself in this crystal, by perhaps 0.25 eV, which would lower the zero-phonon line by as much. In our tests of an earlier version of this method in GaN, emission peaks were 0.15 to 0.9 eV too low, or 4 to 26% of its gap.", "N₂ and O₂ are taken as no richer than at 1000 K and 1 bar, and all else is at 0 K.", "The level (+1/0) lies inside r²SCAN's own valence band, and would leave the gap if it moved with that edge to HSE06's. HSE06 often makes so wide a gap too narrow, by a few tenths of an eV or, in the widest, by over 2 eV, so levels may lie further from one edge or both than is given, and one just inside the true gap may be missed. The edges' error also passes into the formation energies of charged states, and of those with a shallow or localised carrier.", "The chemical potentials rest on energies at 0 K in r²SCAN, by our DFT code, of the elements, the host and any competing phases, each relaxed within its symmetry and searched for lower magnetic states in small cells. Those phases were picked from lists of known and predicted crystals by earlier calculations and learned potentials' estimates, so one may have been missed. Unmeasured cells that seem to be only the host with a little of the guest weren't counted.", "The potentials depend on a compound of which our lists have no measured structure. If it isn't really so stable, the defect would usually cost less.", "Between the charges +1 and 0 this N's Bader charge changes by only 0.02 e, so the carriers that make that difference probably lie mostly on the host's atoms."], "on HSE06": ["Our DFT code then relaxed the perfect cell and four of the defect's structures in HSE06, on the same lattice. The perfect cell's atoms moved by up to 0.01 Å, which gained 0.02 eV, and the defect's structures were given the same moves beforehand. The valence-band top and the gap of 3.06 eV are HSE06's by our DFT code for the crystal's own cell, whose atoms were relaxed likewise, but on a k-mesh and with its symmetry kept. That widened the gap by 0.03 eV.", "At each structure's end our DFT code searched for a lower electronic state, with the net spin free. The atoms were held in that search, so it can miss a state that is lower only once they have moved. For the states that count it found none more than 0.03 eV lower.", "At a charge of +1 the defect was also relaxed from the structure and spin that it has in DD-RSH-CAM, which gave the state that counts, whose gain on relaxing is from there.", "As the Fermi level rises through the gap, the defect's charge goes from +1 to 0, then −1. (+1/0) lies 0.09 eV above the valence-band top and 2.96 eV below the conduction-band bottom. (0/−1) lies 2.32 eV above the valence-band top and 0.74 eV below the conduction-band bottom.", "Counting from the valence-band top, the study from r²SCAN's energies, in HSE06's gap of 3.03 eV on r²SCAN's structure, has (+1/0) at 0.50 eV; (0/−1) at 2.38 eV.", "At a charge of −1, it has 3 Ga at 1.87 Å and 1 Zn at 2.28 Å, where O had 3 Ga at 1.91 Å. At a charge of 0, with one unpaired electron and 72% of the atoms' spin on one N, it has 3 Ga at 1.93 Å, where O had 3 Ga at 1.91 Å. At a charge of +1, with two unpaired electrons and 53% of the atoms' spin on one N, it has 3 Ga at 1.97 to 2.00 Å, where O had 3 Ga at 1.91 Å.", "The defect's own relaxation in HSE06 gained 0.06 eV at +1, 0.02 eV at 0 and 0.02 eV at −1.", "At a charge of −1 the defect can capture a hole from the valence-band top, which frees 2.32 eV. The atoms then move, by 2.5 amu^½ Å in mass-weighted distance, and give 0.96 eV to phonons, so the emission peaks at 1.36 eV. Of that relaxation, 0.32 eV is the correction for the cell's size, mostly for the ions' polarisation beyond it. The motion and its forces are only those within the cell. By the forces that set off that motion, the phonons' mean energy is 53 meV, and so the Huang–Rhys factor is 18. That makes the band 0.53 eV wide at half its height in the cold, and 0.60 eV at 300 K. The two states' parabolas cross 0.49 eV up, which is the classical barrier to capture without light. Any error in HSE06's gap passes into these energies. Stiff modes rule the phonons' mean energy, so the Huang–Rhys factor is a lower bound. This hybrid's light, as it's calculated here, wasn't checked against measurement.", "The level (+1/0) lies so near the valence-band top that the charge +1 may not be stable. HSE06 often makes so wide a gap too narrow, by a few tenths of an eV or, in the widest, by over 2 eV, so levels may lie further from one edge or both than is given, and one just inside the true gap may be missed."], "on DD-RSH-CAM": ["Our DFT code then relaxed the perfect cell and four of the defect's structures in DD-RSH-CAM, on the same lattice. The perfect cell's atoms moved by up to 0.02 Å, which gained 0.06 eV, and the defect's structures were given the same moves beforehand. The valence-band top and the gap of 4.49 eV are DD-RSH-CAM's by our DFT code for the crystal's own cell, whose atoms were relaxed likewise, but on a k-mesh and with its symmetry kept. That widened the gap by 0.06 eV. DD-RSH-CAM's share of exact exchange falls from 100% at short range to 24% at long range, which is the inverse of the crystal's electronic permittivity, and is half way between at 0.3 Å.", "At each structure's end our DFT code searched for a lower electronic state, with the net spin free. The atoms were held in that search, so it can miss a state that is lower only once they have moved. At a charge of +1 the state that counts is that search's, with two unpaired electrons, and lies 0.36 eV below the state with no net spin from which the search began, which is part of its gain on relaxing.", "At a charge of +1 the defect was also relaxed from the structure and spin that it has in HSE06, which gave no clearly lower state that it holds tightly.", "As the Fermi level rises through the gap, the defect's charge goes from +1 to 0, then −1. (+1/0) lies 1.07 eV above the valence-band top and 3.41 eV below the conduction-band bottom. (0/−1) lies 3.60 eV above the valence-band top and 0.88 eV below the conduction-band bottom.", "Counting from the valence-band top, the study from r²SCAN's energies, in HSE06's gap of 3.0 eV, has (+1/0) at 0.50 eV; (0/−1) at 2.38 eV.", "At a charge of −1, it has 3 Ga at 1.88 Å and 1 Zn at 2.29 Å, where O had 3 Ga at 1.91 Å. At a charge of 0, with one unpaired electron and 77% of the atoms' spin on one N, it has 3 Ga at 1.94 Å, where O had 3 Ga at 1.91 Å. At a charge of +1, with two unpaired electrons and 64% of the atoms' spin on one N, it has 3 Ga at 2.01 to 2.08 Å, where O had 3 Ga at 1.91 Å.", "The defect's own relaxation in DD-RSH-CAM gained 0.96 eV at +1, 0.04 eV at 0 and 0.01 eV at −1.", "At a charge of −1 the defect can capture a hole from the valence-band top, which frees 3.60 eV. Of that relaxation, 0.33 eV is the correction for the cell's size, mostly for the ions' polarisation beyond it. The motion and its forces are only those within the cell. By the forces that set off that motion, the phonons' mean energy is 55 meV, and so the Huang–Rhys factor is 20. That makes the band 0.58 eV wide at half its height in the cold, and 0.65 eV at 300 K. The two states' parabolas cross 1.5 eV up, which is the classical barrier to capture without light. Any error in DD-RSH-CAM's gap passes into these energies. Stiff modes rule the phonons' mean energy, so the Huang–Rhys factor is a lower bound. This hybrid's light, as it's calculated here, wasn't checked against measurement.", "In our tests on oxides of Zn, Cd or main-group metals, DD-RSH-CAM's gap was usually wider than the measured one, in nine of them by 0.7 eV on average. So this gap may be too wide, and levels may lie nearer one edge or both than is given."]}, "run_times": ["HSE06 single point, with a search for lower states, in our DFT code, 2 runs (63 atoms): 15 to 18 s each on one H100.", "HSE06 relaxation, with a search for lower states, in our DFT code (63 atoms): 13 s on one H100.", "HSE06 band edges of the host in our DFT code (7 atoms): 11 s on 16 vCPUs (AMD EPYC).", "HSE06 relaxation of the host's own cell in our DFT code (7 atoms): 36 s on 8 vCPUs (AMD EPYC).", "HSE06 band edges of the host in our DFT code (7 atoms): 19 s on 8 vCPUs (AMD EPYC).", "HSE06 relaxation, with a search for lower states, in our DFT code, 4 runs (63 atoms): 14 to 56 s each on one H200.", "DD-RSH-CAM single point, with a search for lower states, in our DFT code (63 atoms): 24 s on one H100.", "DD-RSH-CAM relaxation, with a search for lower states, in our DFT code, 5 runs (63 atoms): 16 to 168 s each on one H200.", "DD-RSH-CAM band edges of the host in our DFT code (7 atoms): 19 s on 16 vCPUs (AMD EPYC).", "DD-RSH-CAM relaxation of the host's own cell in our DFT code (7 atoms): 60 s on 8 vCPUs (AMD EPYC).", "DD-RSH-CAM band edges of the host in our DFT code (7 atoms): 63 s on 8 vCPUs (Intel Xeon).", "DD-RSH-CAM single point, with a search for lower states, in our DFT code (63 atoms): 19 s on one H200.", "HSE06 single point of a reference in our DFT code, 2 runs (2 atoms): 6 to 10 s each on 8 vCPUs (AMD EPYC).", "r²SCAN single point, with a search for lower states, in our DFT code, 4 runs (63 atoms): 24 to 112 s each on 8 vCPUs (AMD EPYC).", "r²SCAN single point of a reference in our DFT code, 2 runs (2 atoms): 3 to 9 s each on 8 vCPUs (AMD EPYC).", "G₀W₀ of the host in our DFT code (7 atoms): 39 s on 16 vCPUs (AMD EPYC).", "G₀W₀ of a doped supercell in our DFT code, 2 runs (63 atoms): 36 to 39 s each on 16 vCPUs (AMD EPYC)."]}